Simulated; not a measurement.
{"formula": "GeS", "space_group": "Pnma", "property": "point defect", "of": {"defect": "S vacancy"}, "method": {"name": "DD-RSH-CAM supercell at one k-point, with the atoms held where r²SCAN+rVV10 left them after a search in PBEsol, and corrected for its size", "program": "VASP 6.6.1, with our DFT code for the band gap and the permittivities, and pydefect 0.10.1 for the correction", "known_error": "Seven anion vacancies' levels were 0.2 eV from measured ones on average."}, "notes": ["Charges from +2 to −2 were calculated, in a supercell of 48 atoms whose images lie 9.6 Å apart. There, at one mean-value k-point, away from Γ, VASP relaxed 15 defect structures with PBEsol, and then, with r²SCAN+rVV10, the best at each charge that the defect held. A relaxation stops, often at its first step in the second functional, once it is predicted to gain under 4 meV more in the first or 8 meV in the second, and that gain is counted. One that runs out of steps may have up to 50 meV left. The size correction (after Kumagai and Oba) uses a static permittivity of 16 to 20 by axis.", "Only the nearest neighbours are listed, so longer bonds may be left out.", "The remaining notes are on the crystal's structure and ground state.", "The gap in r²SCAN+rVV10 is typically 20 to 30% too narrow, by our tests."], "caution": "Some of these results are doubtful; see the notes after them.", "values": {"host_band_gap_eV": 1.65, "stable_charges": [2, 0, -1, -2], "further_charges_may_be_stable": true, "transition_levels": [{"charges": "+2/0", "above_valence_band_eV": 0.57, "below_conduction_band_eV": 1.08}, {"charges": "0/-1", "above_valence_band_eV": 1.09, "below_conduction_band_eV": 0.56}, {"charges": "-1/-2", "above_valence_band_eV": 1.21, "below_conduction_band_eV": 0.44}]}, "structure": {"cell": {"a": 10.573, "b": 3.605, "c": 4.424}, "sites": [["Ge", "4c", 0.1244, 0.25, 0.1302], ["S", "4c", 0.3476, 0.25, 0.9902]], "relaxed_in": "r²SCAN+rVV10", "starting_structure": "a measured one from the Crystallography Open Database"}, "ground_state": {"method": "r²SCAN+rVV10", "program": "our DFT code", "energy_above_hull_meV_per_atom": 20, "magnetic_order": "none"}, "notes_on_the_results": {"notes": ["VASP then ran DD-RSH-CAM on five of the defect's structures and on the perfect cell, with the atoms held. Those are the states that were stable in r²SCAN or might become so, and the hybrid hasn't tested any other charge. The valence-band top is the perfect cell's highest level, moved by r²SCAN's step from its k-point to the true top, and the gap of 1.6 eV is DD-RSH-CAM's by our DFT code. DD-RSH-CAM's share of exact exchange falls from 100% at short range to 9% at long range, which is the inverse of the crystal's electronic permittivity, and is half way between at 0.4 Å.", "As the Fermi level rises through the gap, the defect's charge goes from +2 to 0, then −1, then −2. (+2/0) lies 0.57 eV above the valence-band top and 1.08 eV below the conduction-band bottom. It takes more than one electron at once, but there the charge +1 lies 0.03 eV higher, so near that a negative U isn't shown. (0/−1) lies 1.09 eV above the valence-band top and 0.56 eV below the conduction-band bottom. (−1/−2) lies 1.21 eV above the valence-band top and 0.44 eV below the conduction-band bottom.", "Counting from the valence-band top, the study from r²SCAN+rVV10's energies, in HSE06's gap of 1.7 eV, has (+2/+1) at 0.36 eV; (+1/0) at 0.50 eV; (0/−1) at 0.99 eV; (−1/−2) at 1.15 eV. That puts (+2/+1) 1.33 eV, (+1/0) 1.19 eV, (0/−1) 0.70 eV and (−1/−2) 0.54 eV below HSE06's conduction-band bottom.", "At a charge of +2, its 3 nearest Ge (at first 2.43 Å away) move by 0.4 to 0.7 Å outwards. At a charge of 0, one Ge atom nearby moves 1.5 Å towards the site, and then has 2 S at 2.35 to 2.46 Å and 2 Ge at 2.62 to 2.86 Å. At a charge of −1, with one unpaired electron and 42% of the atoms' spin on one Ge, one Ge atom nearby moves 1.7 Å towards the site, and then has 1 S at 2.43 Å and 2 Ge at 2.55 to 2.63 Å. At a charge of −2, one Ge atom nearby moves 1.7 Å towards the site, and then has 1 S at 2.53 Å and 2 Ge at 2.54 to 2.58 Å.", "The study in r²SCAN has these doubts, which the hybrid hasn't tested. With the Fermi level at the conduction-band bottom, Ge on S's site and a distant vacancy of Ge together cost 1.8 eV less, so there this vacancy may turn into such a pair.", "The charge −1 is stable by only 0.06 eV, which is within this method's error, so it may not be stable at all."]}, "run_times": {"this_property": ["Our DFT code, r²SCAN DFPT permittivity and Born charges with their ground state (8 atoms, 120 k-points, 576-point k-mesh for the density and further k-points of its own for the field's response): 35 s on 16 vCPUs (AMD EPYC).", "Our DFT code, RPA@r²SCAN dielectric matrix at one q-point with its ground state (8 atoms, 4 k-points, 703 empty bands, 150 eV screening cutoff): 10 s on 16 vCPUs (AMD EPYC).", "Our DFT code, DD-RSH-CAM single point (8 atoms, 96 k-points): 46 s on 16 vCPUs (AMD EPYC).", "Our DFT code, DD-RSH-CAM's screened stand-in single point with band energies (8 atoms, 96 k-points, bands at 3 k-points): 66 s on 16 vCPUs (AMD EPYC).", "Our DFT code, r²SCAN single point, 2 runs (8 atoms): 4 s (60 k-points) and 7 s (240 k-points) on 4 vCPUs (AMD EPYC).", "Our DFT code, r²SCAN single point with band energies, 3 runs (8 atoms): from 4 s (60 k-points, bands at 14 k-points) to 10 s (60 k-points, bands at 100 k-points) on 4 vCPUs (AMD EPYC), summing to 21 s.", "Our DFT code, HSE06 single point with band energies (8 atoms, 96 k-points, bands at 3 k-points): 56 s on 16 vCPUs (AMD EPYC).", "Our DFT code, r²SCAN DFPT Γ-point phonons, permittivity and Born charges with their ground state (8 atoms, 120 k-points, 576-point k-mesh for the density and further k-points of its own for the field's response): 55 s on 16 vCPUs (AMD EPYC).", "pydefect, finite-size charge corrections, 19 runs: 2 to 3 s each on 4 vCPUs, summing to 45 s.", "Its runs, timed or not, include those on the perfect crystal, and the semilocal search for the defect's structures."]}}